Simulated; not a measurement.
{"formula": "Rb5TlF6", "space_group": "C2/m", "property": "Bader charges", "method": {"name": "r²SCAN, with Bader's analysis of the density", "program": "our DFT code", "known_error": "In our tests on over 100 crystals, our DFT code's and VASP's mean charges of an element differed by 0.01 e in the median, and by about 0.3 e at most, in perchlorates, where our DFT code's match a calculation with all the electrons."}, "notes": ["A Bader charge is not an oxidation state: in a salt it's usually smaller, and in an alloy it also counts how the atoms share the space.", "Our own script averages the atoms' charges, and gives any maximum of the density on a bond between two like atoms of a non-metal or metalloid to those atoms.", "The values leave out spin–orbit coupling.", "The remaining notes are on the crystal's structure and ground state.", "Without spin–orbit coupling, the gap in r²SCAN of a halide of Tl or Pb is typically about 10% too narrow.", "With spin–orbit coupling a gap in r²SCAN is usually too narrow, so it needn't be nearer the real one than the gap without."], "structure": {"cell": {"a": 6.886, "b": 11.927, "c": 6.884, "beta": 109.47}, "sites": [["Rb", "2a", 0, 0, 0], ["Rb", "4g", 0, 0.3342, 0], ["Rb", "4h", 0, 0.1669, 0.5], ["Tl", "2d", 0, 0.5, 0.5], ["F", "4i", 0.2516, 0, 0.7487], ["F", "8j", 0.249, 0.3343, 0.7498]], "relaxed_in": "r²SCAN", "starting_structure": "a calculated one from the Alexandria database"}, "values": {"mean_charges_e": {"Rb": 0.88, "Tl": 0.82, "F": -0.87}, "mean_basin_volumes_Å3": {"Rb": 26.0, "Tl": 30.4, "F": 17.6}}, "ground_state": {"method": "r²SCAN", "program": "our DFT code", "energy_above_hull_meV_per_atom": 8, "magnetic_order": "none"}, "run_times": {"this_property": ["Our DFT code, r²SCAN single point with Bader charges (12 atoms, 160 k-points): 27 s on 4 vCPUs (Intel Xeon)."]}}